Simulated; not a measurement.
{"material": "amorphous Ti₅₄Hf₄₆ oxide", "family": "amorphous high-κ oxides", "design": {"base": "Hf", "second": "Ti", "second_percent": 54, "third": null, "third_percent": 0, "fourth": null, "fourth_percent": 0, "nitrogen": 0}, "nominal_atomic_percent": {"Hf": 15.33, "O": 66.67, "Ti": 18.0}, "method": "One cell of this glass, which learned potentials quenched from the melt and DFT then relaxed. One cell's values scatter about the glass's. Springs kept the hot anions from pairing. So fast a quench leaves more disorder than a real glass has, and the composition may really crystallise or unmix. VASP then calculated the cells in r²SCAN+rVV10 at one k-point, without spin. A cell counts as relaxed if no force is over 0.15 eV/Å. A learned potential proposes how the ions follow a strain or a field, and directions in which it slides are pinned. That can leave one cell's modulus a fifth too high. The moduli are Voigt's averages, an upper bound. Neighbours are counted within 1.32 times the cation's usual distance to its three nearest anions, and their means are over the cations. The mean bond length averages each kind of bond's median. The formation energy is from the elements' crystals and molecules, whose runs had their own cutoff and k-meshes, with no correction. The electrons' responses are plain r²SCAN's. The spectrum is of independent electrons on a finer mesh, with the empty bands raised by HSE06's shift. Tauc's line is fitted where α is 30,000 to 200,000 per cm, and no gap is given where it ends well below the cells' lowest transitions. The index is at 633 nm, from ε∞ in a finite field, with that spectrum's dispersion.", "check_against_measurements": {"summary": "Against measurements on dense films and bulk glasses of oxides and oxynitrides, this method's mean error, and its root-mean-square error in a change, were: density 1% low and 5% (45 cases); Young's modulus 18% low and 21% (29 cases); index 1% high and 3% (34 cases); dielectric constant κ 3% low and 37% (76 cases); Tauc gap 13% low and 23% (31 cases, and 1 with no value). Over amorphous materials of all sorts, they were 1% high and 2% for 50 bond lengths, and 1% high and 13% for 53 coordination numbers. No formation energy or thermal conductivity was compared.", "properties": {"density": {"bar": "met", "least_change_taken_as_resolved": "12%"}, "Young's modulus": {"bar": "missed, with an error in a change of 21% (23% among films), against a bar of 11% and 64% for predicting no change", "least_change_taken_as_resolved": "26%"}, "refractive index": {"bar": "missed, with an error in a change of 4.1% among films, against a bar of 3.5% and 19% for predicting no change", "least_change_taken_as_resolved": "7%"}, "dielectric constant κ": {"bar": "missed, with an error in a change of 37% (45% among films), against a bar of 15% and 90% for predicting no change", "least_change_taken_as_resolved": "57%"}, "Tauc gap": {"bar": "missed, with an error in a change of 23%, against a bar of 9% and 39% for predicting no change", "least_change_taken_as_resolved": "26%"}, "mean bond length": {"bar": "missed, with an error in a change of 2.7% among films, against a bar of 2% and 22% for predicting no change", "least_change_taken_as_resolved": "4%"}, "mean coordination number": {"bar": "missed, with an error in a change of 13% (15% among films), against a bar of 10% and 69% for predicting no change", "least_change_taken_as_resolved": "17%"}}}, "atoms_in_the_cell": {"Hf": 15, "O": 66, "Ti": 18}, "density_g_per_cm3": 6.717, "youngs_modulus_gpa": 141.808, "mean_coordination": 6.182, "mean_bond_length_angstrom": 2.035, "formation_energy_ev_per_atom": -3.502, "static_dielectric_constant": 24.088, "refractive_index": 2.276, "tauc_gap_ev": 4.199, "bulk_modulus_gpa": 142.924, "shear_modulus_gpa": 53.126, "electronic_dielectric_constant": 4.941, "hse06_gap_between_levels_at_gamma_ev": 4.106, "failures": [], "structure_from_the_learned_potential": {"cubic_cell_side_angstrom": 10.459, "positions_angstrom": {"Hf": [[7.076, 5.293, 3.192], [4.854, 8.394, 9.366], [1.148, 2.826, 3.526], [2.836, 5.853, 7.591], [10.32, 6.43, 3.78], [3.316, 2.55, 7.011], [2.456, 7.089, 1.689], [0.158, 7.579, 9.276], [0.111, 0.446, 9.182], [2.572, 0.488, 1.589], [8.468, 7.854, 1.51], [7.711, 5.985, 8.51], [4.531, 0.159, 4.69], [9.787, 4.783, 0.862], [0.859, 9.437, 3.912]], "O": [[2.642, 9.575, 4.982], [8.555, 5.838, 4.847], [0.819, 5.884, 1.907], [7.916, 3.824, 1.291], [3.535, 1.991, 9.066], [2.167, 3.86, 8.143], [2.466, 2.577, 1.326], [4.116, 6.809, 8.656], [10.185, 3.104, 2.049], [7.548, 4.451, 6.949], [5.948, 10.275, 8.828], [7.474, 3.485, 4.293], [8.33, 1.813, 6.376], [6.967, 1.152, 0.371], [10.22, 2.203, 8.208], [8.487, 10.398, 8.226], [1.735, 7.317, 3.836], [0.966, 4.029, 10.286], [0.902, 5.989, 8.296], [0.472, 9.153, 8.019], [4.43, 4.367, 7.544], [0.206, 4.572, 4.283], [10.309, 7.936, 5.273], [9.467, 1.425, 0.093], [9.109, 4.569, 9.266], [9.161, 6.657, 10.45], [3.473, 5.211, 0.512], [3.381, 9.489, 8.602], [3.911, 0.625, 6.58], [2.458, 7.816, 6.733], [10.328, 10.417, 5.647], [6.403, 0.579, 5.537], [6.124, 2.187, 8.087], [1.572, 0.316, 10.417], [8.137, 0.903, 2.832], [6.961, 9.219, 1.266], [7.01, 7.556, 3.489], [6.307, 6.569, 7.047], [1.538, 0.866, 7.524], [9.74, 2.341, 4.617], [6.267, 5.28, 9.614], [3.307, 5.792, 5.639], [5.428, 4.243, 2.514], [0.966, 0.783, 3.003], [3.404, 1.44, 3.524], [5.847, 1.607, 3.374], [4.108, 7.02, 3.134], [8.857, 5.972, 2.373], [2.802, 4.009, 3.516], [4.732, 3.114, 5.441], [4.977, 3.162, 0.166], [10.258, 4.02, 6.678], [1.689, 7.658, 10.44], [4.949, 8.45, 5.359], [5.154, 9.62, 2.997], [4.343, 8.0, 0.775], [6.419, 6.384, 1.478], [9.329, 9.148, 10.358], [1.708, 2.452, 5.598], [5.888, 5.673, 4.806], [7.728, 8.803, 5.982], [4.556, 0.539, 0.835], [2.205, 9.098, 2.258], [9.082, 7.355, 7.764], [9.877, 8.409, 2.751], [6.953, 8.042, 9.405]], "Ti": [[5.24, 1.608, 9.659], [2.505, 9.76, 7.124], [6.541, 7.532, 5.437], [0.228, 4.052, 8.472], [8.658, 2.124, 1.451], [4.33, 3.164, 3.616], [2.81, 3.488, 10.325], [7.032, 0.854, 7.287], [7.592, 9.755, 9.803], [7.673, 1.669, 4.483], [6.121, 0.455, 1.924], [0.09, 1.744, 6.336], [5.432, 7.873, 2.319], [9.041, 4.131, 5.39], [5.335, 4.906, 0.627], [5.821, 4.686, 6.383], [9.466, 8.78, 6.59], [3.218, 7.453, 5.033]]}}, "structure_relaxed_by_dft": {"cubic_cell_side_angstrom": 10.434, "positions_angstrom": {"Hf": [[7.064, 5.291, 3.194], [4.856, 8.362, 9.342], [1.157, 2.807, 3.509], [2.827, 5.83, 7.564], [10.287, 6.418, 3.765], [3.303, 2.538, 6.997], [2.454, 7.048, 1.682], [0.166, 7.562, 9.246], [0.116, 0.444, 9.163], [2.574, 0.474, 1.589], [8.44, 7.833, 1.485], [7.714, 5.99, 8.508], [4.503, 0.166, 4.683], [9.75, 4.769, 0.858], [0.848, 9.407, 3.892]], "O": [[2.635, 9.547, 4.964], [8.531, 5.832, 4.832], [0.806, 5.87, 1.896], [7.883, 3.815, 1.297], [3.525, 1.989, 9.054], [2.163, 3.843, 8.13], [2.448, 2.568, 1.328], [4.093, 6.779, 8.654], [10.157, 3.097, 2.04], [7.551, 4.448, 6.943], [5.94, 10.248, 8.806], [7.451, 3.481, 4.298], [8.316, 1.803, 6.357], [6.946, 1.149, 0.36], [10.191, 2.196, 8.205], [8.478, 10.373, 8.207], [1.728, 7.291, 3.827], [0.96, 4.022, 10.266], [0.881, 5.965, 8.255], [0.499, 9.136, 7.991], [4.422, 4.359, 7.529], [0.202, 4.553, 4.264], [10.283, 7.913, 5.262], [9.436, 1.399, 0.103], [9.077, 4.534, 9.251], [9.131, 6.633, 10.397], [3.453, 5.206, 0.542], [3.383, 9.458, 8.571], [3.89, 0.624, 6.564], [2.457, 7.78, 6.717], [10.308, 10.395, 5.631], [6.382, 0.579, 5.517], [6.09, 2.179, 8.035], [1.582, 0.312, 10.386], [8.109, 0.89, 2.827], [6.943, 9.212, 1.274], [6.987, 7.543, 3.49], [6.301, 6.57, 7.058], [1.541, 0.882, 7.505], [9.717, 2.332, 4.594], [6.251, 5.293, 9.602], [3.291, 5.764, 5.61], [5.414, 4.248, 2.519], [0.96, 0.774, 2.986], [3.375, 1.447, 3.511], [5.826, 1.611, 3.365], [4.099, 6.997, 3.131], [8.829, 5.964, 2.355], [2.792, 4.019, 3.483], [4.708, 3.09, 5.428], [4.969, 3.162, 0.163], [10.244, 3.977, 6.657], [1.7, 7.628, 10.406], [4.943, 8.441, 5.357], [5.115, 9.612, 2.983], [4.34, 7.979, 0.774], [6.411, 6.377, 1.484], [9.315, 9.122, 10.32], [1.705, 2.451, 5.573], [5.883, 5.664, 4.816], [7.709, 8.806, 5.974], [4.544, 0.538, 0.821], [2.196, 9.064, 2.249], [9.065, 7.354, 7.739], [9.853, 8.381, 2.731], [6.953, 8.028, 9.41]], "Ti": [[5.229, 1.605, 9.624], [2.481, 9.715, 7.108], [6.526, 7.518, 5.44], [0.224, 4.045, 8.457], [8.636, 2.117, 1.459], [4.313, 3.168, 3.606], [2.798, 3.481, 10.302], [7.016, 0.839, 7.26], [7.584, 9.762, 9.789], [7.654, 1.665, 4.474], [6.101, 0.458, 1.921], [0.099, 1.749, 6.329], [5.419, 7.864, 2.322], [9.034, 4.119, 5.369], [5.322, 4.9, 0.631], [5.826, 4.66, 6.382], [9.452, 8.782, 6.567], [3.212, 7.426, 5.003]]}}, "run_times": ["melt and quench on the learned potential PET-MAD-S 1.6 (with VASP's single points, to correct its pressure), 6 runs (99 to 102 atoms): 3,297 to 8,407 s each on 4 vCPUs (AMD EPYC, Intel Xeon).", "r²SCAN+rVV10 relaxation in VASP, 6 runs (99 to 102 atoms): 673 to 5,756 s each on 16 vCPUs (AMD EPYC, Intel Xeon).", "r²SCAN response to a field in VASP, 4 runs (99 to 102 atoms): 884 to 3,103 s each on 16 vCPUs (AMD EPYC, Intel Xeon).", "r²SCAN+rVV10 force constants in VASP, 4 runs (99 to 102 atoms): 739 to 3,697 s each on 16 vCPUs (AMD EPYC, Intel Xeon).", "r²SCAN+rVV10 elastic constants in VASP, 6 runs (99 to 102 atoms): 1,170 to 3,467 s each on 16 vCPUs (AMD EPYC, Intel Xeon).", "HSE06 levels in VASP, 4 runs (99 to 102 atoms): 191 to 273 s each on 16 vCPUs (AMD EPYC, Intel Xeon).", "r²SCAN optical spectrum in VASP, 4 runs (99 to 102 atoms): 510 to 1,202 s each on 16 vCPUs (AMD EPYC, Intel Xeon)."]}